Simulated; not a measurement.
{"fragment": "Ru(PhEt)", "formula": "RuC8H10", "abbreviations": {"PhEt": "ethylbenzene, C8H10"}, "face": "Ru(0001)", "about": "Part of a network of reactions for the thermal atomic layer deposition of Ru on itself. The slab was cut from the crystal at rev-vdW-DF2's lattice (a = 2.711, c = 4.276 Å), and is 6.4 Å thick, with its lowest 50% of atoms held. In rev-vdW-DF2's tests of this slab with Cl, CO and an adatom, a finer k-mesh than the energies' moved an energy of adsorption by up to 0.01 eV (0.5%), a wider cell (where the site was the same) by 0.01 eV (0.6%), and more held layers by 0.07 eV (3.3%), where the percentages are of those energies' mean size.", "method": "Plane-wave PAW DFT. rev-vdW-DF2 made the structures and vibrations, from starts that learned potentials proposed, and r²SCAN+rVV10, optB88-vdW and RPBE are single points on those structures. optB88-vdW is close kin to rev-vdW-DF2, so their agreement shows little, and RPBE has no dispersion, so it binds large fragments too weakly. A star marks what is adsorbed. Each fragment is alone in its cell on a clean face, where a film that grows is crowded and rough. Energies are electronic, with no zero-point energy unless they say so. The slab is Ru64, with its lowest 32 atoms held, in a cell of 1.02 nm² by 25 Å, with a dipole correction. Its k-mesh is 2×2 shifted for structures and 3×3 shifted for energies, which are extrapolated from a Gaussian smearing of 0.2 eV. Each energy had a search for lower electronic states. rev-vdW-DF2's also tested for a magnet, and the other methods have spin only where it found one. Free molecules and solids were relaxed in rev-vdW-DF2 too, in cells and meshes of their own, and each method has one cutoff for them and the slab. Atoms count as bonded within 1.22 times the sum of their covalent radii plus 0.1 Å, and hollows of different stacking aren't told apart. Wavenumbers are with the slab held still, so by the reduced mass the stretch of a bond to one of its atoms is too low, by up to about half where that atom is much the lighter.", "search": "The learned potential PET-MAD relaxed 64 starts, which were made by docking it at random sites. It then tried 32 changes to the lowest. Another learned potential relaxed 96 more starts. DFT relaxed 5 of the proposed structures.", "known_errors": ["Against 9 binding energies of H, O and small molecules on Ru, Rh and Ir, derived from measurements, the mean absolute error was 0.33 eV (29% of the mean size) in rev-vdW-DF2, 0.49 (43%) in r²SCAN+rVV10, 0.33 (29%) in optB88-vdW and 0.29 (25%) in RPBE. In rev-vdW-DF2, all of them were too strong. RPBE's error is mostly that of NH₃ and two alkanes, which it binds too weakly or not at all. In rev-vdW-DF2, 7 differences between them of over 0.2 eV (0.61 on average) were 25% off, and 100% had the right sign. So rev-vdW-DF2 missed our pass mark (0.2 eV and 25%, with differences under 50% off and 85% right in sign). Trends between faces are barely tested. No measured case had a halogen, a precursor or a large ligand, or was on Mo or a compound.", "In all 26 whole reactions that were checked against tabulated enthalpies (of metal halides, carbonyls and RuO₄), all four methods put the way from the gaseous precursor to the film too far uphill, by a mean 1.6 to 1.9 eV a molecule (47% to 57% of the mean size). Their spread doesn't show this error, and how it's shared among the steps is unknown.", "A random 75 early fragments were searched again, about three times as hard and from another seed. In rev-vdW-DF2 that found a state over 0.1 eV lower (3% of a mean formation energy) in 6 of them, by at most 0.8 eV. The larger ones among them had had about 50 to 65 starts on PET-MAD, where later ones have 112."], "formation_energy_eV": {"reaction": "Ru(solid) + 8 CH4(g) → Ru(PhEt)* + 11 H2(g)", "rev-vdW-DF2": 6.61, "r²SCAN+rVV10": 7.36, "optB88-vdW": 6.48, "RPBE": 8.86, "range": "2.38 eV, 32% of their mean size (0.88 eV without RPBE)", "signs": "agree"}, "in_rev-vdW-DF2": {"bonded": "Ru to 3 Ru", "bonds_to_the_slab_Å": {"Ru1–Ru(s)": [2.49, 2.5, 2.51]}, "own_bonds_Å": {"C2–C6": 1.52, "Ru1–C9": 2.32, "C6–C9": 1.51, "Ru1–C10": 2.29, "C9–C10": 1.43, "Ru1–C12": 2.27, "C10–C12": 1.42, "Ru1–C14": 2.29, "C12–C14": 1.42, "Ru1–C16": 2.27, "C14–C16": 1.42, "Ru1–C18": 2.29, "C9–C18": 1.42, "C16–C18": 1.42}, "bader_charge_e": 0.2, "bader_charges_e": {"Ru1": 0.23, "C2": 0.02, "C6": 0.05, "C9": -0.05, "C10": -0.08, "C12": -0.07, "C14": -0.07, "C16": -0.08, "C18": -0.08}, "work_function_eV": {"clean": 5.3, "with_it": 3.98}, "d_band_centre_of_the_bonded_atoms_when_clean_eV": -1.46, "largest_move_of_a_slab_atom_Å": 0.14, "wavenumbers_cm-1": "37 48 50 71 76 95 137 167 220 256 266 279 307 383 401 437 522 592 605 739 741 784 839 864 903 929 962 975 995 1017 1055 1069 1134 1138 1167 1248 1268 1320 1356 1361 1394 1405 1432 1440 1443 1474 1497 2889 2896 2925 2974 3012 3085 3096 3103 3109 3114", "poses_and_their_eV_above_it_on_the_structures_mesh": [["Ru to 3 Ru", 0.0], ["Ru to 3 Ru", 0.02]], "structure_Å": "Ru1 0.00 0.00 1.86; C2 3.67 -1.16 3.68; H3 4.46 -1.92 3.68; H4 3.86 -0.47 4.52; H5 3.77 -0.59 2.74; C6 2.30 -1.81 3.78; H7 2.22 -2.37 4.73; H8 2.19 -2.57 2.98; C9 1.11 -0.88 3.70; C10 -0.20 -1.43 3.64; H11 -0.32 -2.51 3.58; C12 -1.35 -0.59 3.60; H13 -2.34 -1.04 3.50; C14 -1.20 0.82 3.64; H15 -2.08 1.46 3.56; C16 0.10 1.38 3.66; H17 0.23 2.46 3.62; C18 1.24 0.54 3.71; H19 2.24 0.99 3.70; Ru(s) -1.49 -0.85 0.04; Ru(s) 1.45 -0.85 0.03; Ru(s) -0.01 1.70 0.04"}, "run_times": ["a search for a fragment's poses with the learned potential PET-MAD (83 atoms): 240 s on 16 vCPUs (AMD EPYC).", "relaxations with a learned potential, and not DFT (83 atoms): 17 s on one shared H100.", "rev-vdW-DF2 relaxation of a slab, 6 runs (64 to 83 atoms): 29 to 358 s each on 16 vCPUs (AMD EPYC).", "rev-vdW-DF2 single point on a slab, with a search for lower electronic states, 3 runs (64 to 83 atoms): 18 to 319 s each on 16 vCPUs (AMD EPYC).", "r²SCAN+rVV10 single point on a slab, with a search for lower electronic states, 2 runs (64 to 83 atoms): 115 to 144 s each on 16 vCPUs (AMD EPYC).", "optB88-vdW single point on a slab, with a search for lower electronic states, 2 runs (64 to 83 atoms): 35 to 47 s each on 16 vCPUs (AMD EPYC).", "RPBE single point on a slab, with a search for lower electronic states, 2 runs (64 to 83 atoms): 31 to 38 s each on 16 vCPUs (AMD EPYC).", "rev-vdW-DF2 force constants of an adsorbate by finite differences in the DFT code, 4 runs (83 atoms): 280 to 570 s each on 16 vCPUs (AMD EPYC)."]}